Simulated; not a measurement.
{"formula": "Ga4SnS7", "space_group": "Pc", "property": "lattice thermal conductivity", "of": {"temperature_K": 300}, "method": {"name": "the phonons' Boltzmann equation with three-phonon, four-phonon and isotope scattering, and wave-like tunnelling between branches, on forces from r²SCAN", "program": "The DFT code, phono3py 4.13 and FourPhonon 1.3, with our own scripts for the force constants", "known_error": "In our test of r²SCAN near 300 K on 44 crystals that are bonded in three dimensions, it lay typically 13% above single crystals' measured values and 50% above polycrystals', and one in ten was off by a factor of 2."}, "notes": ["The conductivity is a mean over directions, for the perfect lattice as it is at 0 K, whether or not that survives to this temperature.", "The force constants were fitted to the forces in 142 randomly displaced supercells, with Born charges found by perturbation theory with r²SCAN.", "The strongest bonds set the cubic forces' share, which says little of a loosely held atom.", "The carriers' medians are weighted by the heat that each mode carries, and that of the free path needn't be the product of the other two. These medians follow whichever modes still carry the heat, so more scattering can raise them.", "Branches are counted from the lowest at each wavevector.", "The phonons' mesh has 245 wavevectors, and a listed mode's share of the heat is that of all its equivalent wavevectors together. The modes nearest Γ also stand for the longer waves that the mesh misses, so their shares, and those of the lowest frequencies, depend on the mesh. The four-phonon rates are sampled at random, so the lifetime and share of a mode that is scattered mostly that way can be far off.", "Tunnelling between branches is in the conductivity, and is left out of the shares of the heat and of the medians.", "An element's sites are numbered in the order in which the structure lists them.", "Wavevectors q are in the reciprocal axes of the conventional cell.", "The values leave out spin–orbit coupling.", "The remaining notes are on the crystal's structure and ground state.", "The gap in r²SCAN is typically 20 to 30% too narrow, by our tests."], "structure": {"cell": {"a": 7.31, "b": 6.42, "c": 12.515, "beta": 106.36}, "sites": [["Ga", "2a", 0, 0.0605, 0], ["Ga", "2a", 0.2491, 0.4251, 0.508], ["Ga", "2a", 0.3703, 0.2469, 0.2424], ["Ga", "2a", 0.5044, 0.0726, 0.0022], ["Sn", "2a", 0.8489, 0.3677, 0.1984], ["S", "2a", 0.0916, 0.0642, 0.1915], ["S", "2a", 0.2163, 0.2435, 0.9294], ["S", "2a", 0.3629, 0.4198, 0.6924], ["S", "2a", 0.4771, 0.2628, 0.4367], ["S", "2a", 0.6029, 0.0608, 0.1935], ["S", "2a", 0.7325, 0.2586, 0.9565], ["S", "2a", 0.9626, 0.2702, 0.4358]], "relaxed_in": "r²SCAN", "starting_structure": "a measured one from the Crystallography Open Database"}, "values": {"conductivity_W_per_m_K": 1.1, "conductivity_by_axis_W_per_m_K": {"a": 1.2, "b": 0.97, "c": 1.1}, "principal_conductivities_W_per_m_K": [0.97, 1.1, 1.2], "isotopically_pure_conductivity_W_per_m_K": 1.1, "conductivity_in_100_nm_grains_W_per_m_K": 0.79, "conductivity_by_axis_within_one_100_nm_grain_W_per_m_K": {"a": 1.0, "b": 0.64, "c": 0.73}, "frequency_below_which_heat_is_carried_in_100_nm_grains_cm-1": {"50%": 34, "90%": 181}, "percent_of_heat_by_the_lowest_three_branches_in_100_nm_grains": 59, "lattice_thermal_diffusivity_mm2_per_s": 0.69, "isochoric_heat_capacity_MJ_per_m3_K": 1.58, "heat_carriers": {"median_free_path_nm": 37, "median_speed_km_per_s": 2.0, "median_lifetime_ps": 19, "percent_of_heat_capacity_that_carries_half_the_heat": 0.33}, "frequency_below_which_heat_is_carried_cm-1": {"50%": 29, "90%": 121}, "percent_of_heat_by_frequency_cm-1": {"0 to 25": 37, "25 to 50": 39, "50 to 75": 8, "75 to 100": 4, "100 to 125": 4, "125 to 150": 2, "150 to 175": 1, "175 to 200": 1, "200 to 225": 0, "225 to 250": 3, "over 250": 4}, "percent_of_heat_by_branch": {"1": 20, "2": 31, "3": 21, "4": 3, "5": 2, "6": 1, "7 to 72": 23}, "modes_that_carry_the_most_heat": [{"branch": 3, "at": "q = (0, 1/7, 0)", "equivalent_wavevectors": 2, "frequency_cm-1": 29, "speed_km_per_s": 3.5, "lifetime_ps": 38, "percent_of_heat": 6.9}, {"branch": 2, "at": "q = (0, 0, 1/5)", "equivalent_wavevectors": 2, "frequency_cm-1": 13, "speed_km_per_s": 2.1, "lifetime_ps": 110, "percent_of_heat": 4.8}, {"branch": 3, "at": "q = (0, 0, 1/5)", "equivalent_wavevectors": 2, "frequency_cm-1": 24, "speed_km_per_s": 3.9, "lifetime_ps": 32, "percent_of_heat": 4.5}, {"branch": 2, "at": "q = (0, 1/7, 0)", "equivalent_wavevectors": 2, "frequency_cm-1": 17, "speed_km_per_s": 2.2, "lifetime_ps": 62, "percent_of_heat": 4.1}, {"branch": 2, "at": "q = (1/7, 0, −1/5)", "equivalent_wavevectors": 2, "frequency_cm-1": 19, "speed_km_per_s": 2.8, "lifetime_ps": 40, "percent_of_heat": 3.4}, {"branch": 2, "at": "q = (1/7, 1/7, 0)", "equivalent_wavevectors": 4, "frequency_cm-1": 26, "speed_km_per_s": 2.4, "lifetime_ps": 27, "percent_of_heat": 3.3}, {"branch": 2, "at": "q = (1/7, 1/7, −1/5)", "equivalent_wavevectors": 4, "frequency_cm-1": 27, "speed_km_per_s": 2.3, "lifetime_ps": 27, "percent_of_heat": 3.0}, {"branch": 2, "at": "q = (0, 1/7, 1/5)", "equivalent_wavevectors": 4, "frequency_cm-1": 23, "speed_km_per_s": 2.3, "lifetime_ps": 26, "percent_of_heat": 3.0}], "heat_capacity_weighted_anharmonic_linewidth_percent_of_frequency": 3.2, "that_linewidth_without_four_phonon_scattering_percent": 1.9, "cubic_forces_at_classical_thermal_displacements_percent_of_harmonic": 17, "four_phonon_percent_of_heat_carrying_phonons_scattering": 24, "tunnelling_percent_of_conductivity": 16}, "ground_state": {"method": "r²SCAN", "program": "dft", "energy_above_hull_meV_per_atom": 0, "magnetic_order": "none"}, "notes_on_the_results": {"notes": ["The direction of the lowest principal value lies along b.", "The conductivity would be 41% higher without four-phonon scattering, and unchanged in the relaxation-time approximation.", "Our own correction for the longest sound waves, which phono3py's mesh samples poorly, gives 17% of the conductivity.", "The grains' walls are taken to scatter every phonon. The conductivity in grains includes 0.18 W/(m K) of tunnelling, which was calculated again with the walls' scattering added to the modes' widths. The values by axis within one grain include tunnelling.", "Tunnelling isn't calculated again for the mean values without four-phonon scattering and with one isotope of each element, but is held at 0.18 W/(m K).", "By the fitted force constants, the lowest optical mode at Γ is 38 cm⁻¹, moving the atoms mostly along a, with 40% of its kinetic energy on Ga (12% on Ga3 and 12% on Ga1), 30% on S and 30% on Sn; and the lowest mode of the waves that double the cell, at q = (0, 0, 1/2), is 24 cm⁻¹, moving the atoms mostly along a, with 43% of its kinetic energy on Ga (11% on Ga1 and 11% on Ga4), 34% on S and 23% on Sn. Under 40 cm⁻¹ the fit can be off by tens of cm⁻¹, and can hide a weak instability. A mode can be low because its atoms are heavy, so these shares needn't show which atom is held most loosely.", "A separate calculation of its harmonic spectrum, by frozen waves, found no imaginary mode at its own wavevectors."]}, "run_times": {"this_property": ["Drawing of randomly displaced supercells: 4 s on 4 vCPUs (AMD EPYC).", "r²SCAN single point, 146 runs: from 13 s (72 atoms, 6 k-points) to 43 s (120 atoms, 6 k-points) on 16 vCPUs, summing to 54 min.", "r²SCAN DFPT permittivity and Born charges with their ground state (24 atoms, 36 k-points, further k-points of its own for the field's response): 62 s on 16 vCPUs (AMD EPYC).", "phono3py and FourPhonon, phonon Boltzmann transport with three-phonon scattering and randomly sampled four-phonon processes, after a fit of force constants to given forces (24 atoms, 245 three-phonon q-points): 21 min on 16 vCPUs (AMD EPYC).", "Together these used 20 vCPU-hours."]}}